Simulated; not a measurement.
{"step": "SiClN(C(CH3)(NCH(CH3)2))(CH(CH3)2)* → iPr-amd* + SiCl*", "abbreviations": {"iPr-amd": "N,N'-diisopropylacetamidinate, C8H17N2"}, "face": "NiSi₂(111)", "about": "Part of a network of reactions for the thermal atomic layer deposition of NiSi2 on itself. The slab was cut from the crystal at rev-vdW-DF2's lattice (a = 5.437 Å), and is 10.9 Å thick, with its lowest 50% of atoms held and Si outermost. In rev-vdW-DF2 it had the lowest surface energy of 18 endings of 9 low-index faces that aren't polar, each in its smallest cell, at chemical potentials midway between those of the film's equilibria with its two neighbouring solids. In rev-vdW-DF2's tests of this slab with Cl, CO and an adatom, a finer k-mesh than the energies' moved an energy of adsorption by up to 0.02 eV (2.5%), a wider cell (where the site was the same) by 0.009 eV (1.1%), and more held layers by 0.01 eV (1.2%), where the percentages are of those energies' mean size.", "method": "Plane-wave PAW DFT in our DFT code. rev-vdW-DF2 made the structures and vibrations, from starts that learned potentials proposed, and r²SCAN+rVV10, optB88-vdW and RPBE are single points on those structures. optB88-vdW is close kin to rev-vdW-DF2, so their agreement shows little, and RPBE has no dispersion, so it binds large fragments too weakly. A star marks what is adsorbed. Each fragment is alone in its cell on a clean face, where a film that grows is crowded and rough. Energies are electronic, with no zero-point energy unless they say so. The slab is Ni48Si96, with its lowest 72 atoms held, in a cell of 1.54 nm² by 30 Å, with a dipole correction. Its k-mesh is 2×2 shifted for structures and 2×2 shifted for energies, which are extrapolated from a Gaussian smearing of 0.2 eV. Each energy had a search for lower electronic states. rev-vdW-DF2's also tested for a magnet, and the other methods have spin only where it found one. Wavenumbers are with the slab held still, so by the reduced mass the stretch of a bond to one of its atoms is too low, by up to about half where that atom is much the lighter. Reactants and products are each at their lowest found, and apart, from runs that aren't among those timed here. Atoms count as bonded within 1.22 times the sum of their covalent radii plus 0.1 Å, and hollows of different stacking aren't told apart.", "search": "The learned potential PET-MAD began 18 scans and 40 guesses with the bonds half made, and refined the lowest, which it also tried at 24 other places. Another learned potential climbed from 32 copies of the lowest tops. DFT tried 4 of the lowest paths, and a lower one may exist. Moves between sites and conformers are taken to be faster than the step. One calculator jumped between all these structures, which is the likely cause of any warning on its trajectory's energy.", "known_errors": ["Against 15 barriers of small molecules on Ru, Rh, Ir and NiAl, derived from measurements (three are those of functionals that match molecular beams, one of them RPBE), the mean absolute error was 0.41 eV (46% of the mean size) in rev-vdW-DF2, 0.50 (55%) in r²SCAN+rVV10, 0.35 (39%) in optB88-vdW and 0.16 (18%) in RPBE. On average rev-vdW-DF2 put the 7 from the gas 0.56 eV (77%) too low, the 5 splittings on the surface 0.29 eV (31%) too low and the 3 recombinations 0.28 eV (22%) too high. In rev-vdW-DF2, 29 differences between them of over 0.2 eV (0.87 on average) were 58% off, and 86% had the right sign. So rev-vdW-DF2 missed our pass mark (0.2 eV and 25%, with differences under 50% off and 85% right in sign). RPBE met it. Trends between faces are barely tested. No measured case had a halogen, a precursor or a large ligand, or was on Mo or a silicide.", "A random 162 steps were searched again on PET-MAD alone, about three times as hard and from another seed. In rev-vdW-DF2 its top was over 0.1 eV lower (about 14% of a typical barrier) in 24, and that much higher in 11. Only 10 of the lower ones were converged saddles that lead to the products, and those were at most 0.5 eV lower.", "As a test of the program alone, VASP made r²SCAN+rVV10 single points on the same structures for 1099 steps of smaller fragments without spin. Its barriers differed from our DFT code's by a mean 0.004 eV (0.6% of their mean size), and by at most 0.03."], "outcome": "The top is a saddle that was converged on DFT's forces, with a negative curvature along its mode. DFT relaxations from its two sides gave the structures before and after it. Those could stop at 0.05 eV/Å, so either may be a shelf and no true minimum.", "top_above_the_reactants_eV": {"rev-vdW-DF2": 0.72, "r²SCAN+rVV10": 0.85, "optB88-vdW": 0.67, "RPBE": 0.61, "range": "0.24 eV, 34% of their mean size (0.18 eV without RPBE)"}, "reaction_energy_eV": {"rev-vdW-DF2": 0.07, "r²SCAN+rVV10": 0.11, "optB88-vdW": 0.05, "RPBE": -0.09, "range": "0.20 eV, of values near zero (0.06 eV without RPBE)", "signs": "differ, but only by RPBE's"}, "rates": {"about": "By transition-state theory, at kT/h over the highest in free energy of the top and the two sides, with no tunnelling, diffusion or count of equivalent paths. Where two fragments meet, a constant is per site, and is to be multiplied by both coverages. The adsorbate's atoms vibrate harmonically on a rigid slab, with imaginary modes and those under 50 cm⁻¹ raised to that, which understates the entropy of what is loosely bound.", "°C": [200, 300, 400], "forward": {"rev-vdW-DF2_zero_point_change_to_the_top_eV": -0.07, "rev-vdW-DF2_prefactor_over_the_top_at_300_°C_per_s": "8.7e+12", "log10_rate_constant_per_s": {"rev-vdW-DF2": [6.0, 7.2, 8.1], "r²SCAN+rVV10": [4.5, 6.0, 7.1], "optB88-vdW": [6.5, 7.6, 8.5], "RPBE": [7.1, 8.2, 8.9], "range": [2.6, 2.2, 1.8], "range_without_RPBE": [2.0, 1.6, 1.4]}}, "backward": {"rev-vdW-DF2_zero_point_change_to_the_top_eV": -0.03, "rev-vdW-DF2_prefactor_over_the_top_at_300_°C_per_s": "1.2e+12", "log10_rate_constant_per_s": {"rev-vdW-DF2": [5.4, 6.6, 7.4], "r²SCAN+rVV10": [4.5, 5.8, 6.8], "optB88-vdW": [5.7, 6.8, 7.6], "RPBE": [4.9, 6.2, 7.1], "range": [1.2, 1.0, 0.8], "range_without_RPBE": [1.2, 1.0, 0.8]}}}, "in_rev-vdW-DF2": {"apart": {"SiClN(C(CH3)(NCH(CH3)2))(CH(CH3)2)*": "N to 1 Si; Si to 1 Ni and 2 Si", "iPr-amd*": "N to 1 Si (×2)", "SiCl*": "Si to 1 Ni and 2 Si"}, "along_the_path": {"before": {"eV_against_the_top_on_the_structures_mesh": -0.5, "parting_N17–Si18_Å": 1.88, "bonded": "N to 1 Si; Si to 2 Si"}, "top": {"eV_against_the_top_on_the_structures_mesh": 0.0, "parting_N17–Si18_Å": 2.91, "bonded": "N to 1 Si; Si to 1 Ni and 2 Si"}, "after": {"eV_against_the_top_on_the_structures_mesh": -0.01, "parting_N17–Si18_Å": 3.42, "bonded": "N to 1 Si; Si to 1 Ni and 2 Si"}}, "at_the_top": {"bonds_to_the_slab_Å": {"N6–Si(s)": [1.81], "Si18–Si(s)": [2.37, 2.42], "Si18–Ni(s)": [2.64]}, "own_bonds_Å": {"C1–C5": 1.51, "C5–N6": 1.4, "N6–C7": 1.49, "C7–C9": 1.54, "C7–C13": 1.53, "C5–N17": 1.3, "Si18–Cl19": 2.12, "N17–C20": 1.47, "C20–C22": 1.53, "C20–C26": 1.54}, "bader_charge_e": -0.76, "bader_charges_e": {"C1": 0.01, "C5": 1.01, "N6": -1.4, "C7": 0.32, "C9": 0.01, "C13": 0.02, "N17": -1.11, "Si18": 0.74, "Cl19": -0.74, "C20": 0.36, "C22": 0.02, "C26": 0.02}, "work_function_eV": {"clean": 4.74, "with_it": 4.21}, "d_band_centre_of_the_bonded_atoms_when_clean_eV": -2.66, "largest_move_of_a_slab_atom_Å": 0.26, "wavenumbers_cm-1": "38i 45 52 66 66 69 102 112 122 136 161 173 177 183 198 206 229 243 252 281 286 293 356 378 410 423 465 474 479 519 554 680 787 801 862 896 897 911 924 929 982 1006 1025 1095 1101 1108 1121 1149 1160 1239 1269 1272 1314 1340 1344 1356 1359 1367 1387 1419 1423 1427 1428 1432 1437 1440 1449 1455 1463 1550 2857 2889 2926 2934 2940 2945 2980 2990 2997 3003 3005 3013 3023 3025 3034 3051 3078", "structure_Å": "C1 0.00 0.00 4.37; H2 0.85 0.53 4.80; H3 0.28 -1.06 4.29; H4 -0.84 0.08 5.06; C5 -0.37 0.55 3.01; N6 0.64 0.64 2.05; C7 2.07 0.76 2.45; H8 2.60 0.84 1.49; C9 2.70 -0.47 3.14; H10 2.30 -1.40 2.72; H11 3.78 -0.45 2.95; H12 2.56 -0.48 4.22; C13 2.35 2.07 3.19; H14 1.99 2.92 2.60; H15 1.88 2.11 4.18; H16 3.44 2.19 3.33; N17 -1.58 0.90 2.68; Si18 -1.33 3.57 1.56; Cl19 -2.01 4.76 3.17; C20 -2.70 0.65 3.59; H21 -2.45 1.03 4.61; C22 -3.93 1.42 3.13; H23 -4.24 1.08 2.12; H24 -4.78 1.23 3.81; H25 -3.76 2.50 3.09; C26 -3.03 -0.84 3.69; H27 -2.17 -1.45 3.99; H28 -3.85 -1.01 4.41; H29 -3.37 -1.21 2.70; Si(s) 0.39 0.73 0.26; Ni(s) -1.80 4.61 -0.82; Si(s) -2.87 2.65 0.02; Si(s) 0.39 4.48 0.12"}}, "notes": ["Whatever has over nine atoms other than H is in a wider cell than the rest. Each energy is taken against its own cell's clean slab."], "run_times": ["a search for a fragment's poses with the learned potential PET-MAD (173 atoms): 1,135 s on 16 vCPUs (AMD EPYC).", "a search for a step's saddles with the learned potential PET-MAD (173 atoms): 2,555 s on 16 vCPUs (Intel Xeon).", "rev-vdW-DF2 search for a saddle and its ends in our DFT code, with the learned potential PET-MAD choosing the steps, 2 runs (173 atoms): 814 to 3,319 s each on 16 vCPUs (AMD EPYC, Intel Xeon).", "rev-vdW-DF2 relaxation of a slab in our DFT code (144 atoms): 56 s on 16 vCPUs (AMD EPYC).", "rev-vdW-DF2 single point on a slab in our DFT code, with a search for lower electronic states, 3 runs (144 to 173 atoms): 43 to 530 s each on 16 vCPUs (AMD EPYC).", "r²SCAN+rVV10 single point on a slab in our DFT code, with a search for lower electronic states, 2 runs (144 to 173 atoms): 229 to 978 s each on 16 vCPUs (AMD EPYC, Intel Xeon).", "optB88-vdW single point on a slab in our DFT code, with a search for lower electronic states, 2 runs (144 to 173 atoms): 49 to 64 s each on 16 vCPUs (AMD EPYC).", "RPBE single point on a slab in our DFT code, with a search for lower electronic states, 2 runs (144 to 173 atoms): 35 to 89 s each on 16 vCPUs (AMD EPYC, Intel Xeon).", "searches for saddles and their ends with a learned potential, and not DFT (173 atoms): 27 s on one shared H100.", "rev-vdW-DF2 force constants of an adsorbate by finite differences in our DFT code, 5 runs (173 atoms): 875 to 2,423 s each on 16 vCPUs (AMD EPYC)."]}